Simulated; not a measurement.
{"formula": "Sr2Rh2Ga", "space_group": "C2/c", "property": "optical response and colour of a metal", "method": {"name": "r²SCAN", "program": "dft", "known_error": "In our tests on 21 metals, its reflectance near 633 nm missed the measured one by 4 percentage points in the median, but by 19 to 28 in copper, TiN and AuAl₂, and in an earlier test by 38 in VN."}, "notes": ["The spectrum is that of independent particles, without local fields or spin–orbit coupling. The free electrons' damping isn't calculated, but taken as 0.1 eV. The transitions between bands are smeared by 0.1 eV, and their lifetimes, which would smooth peaks and dips, are left out.", "A reflectance is a flat surface's at normal incidence, and the colour is that of its mirror reflection in daylight. They and ε are means over polarisations. The film is free-standing and has that mean ε, and the sunlight is AM1.5G. The sphere is far smaller than the wavelength, and a value for a range is a mean over photon energy.", "The lowest plasmon is taken as the first energy at which ε₁ rises through zero with an ε₂ under 2, or under 5 if that zero is sharp. The strongest peak of energy loss can lie far higher. Over 8 eV ε₁ often grazes zero, so the plasmon can be many eV wide, and another zero could have counted. Its energy hasn't been tested against measurement."], "values": {"unscreened_plasma_energy_of_free_electrons_eV": 2.95, "least_unscreened_plasma_energy_over_polarisations_eV": 2.7, "polarisation_of_plasmon_and_onset": "in the direction in which the crystal conducts best", "lowest_plasmon_eV": 10.18, "interband_onset_eV": null, "reflectance_percent": {"450 nm": 48, "550 nm": 52, "633 nm": 51, "650 nm": 50}, "permittivity_at_633_nm": {"ε1": 1.8, "ε2": 19}, "interband_ε2": {"0.5 eV": 44, "0.75 eV": 35, "1 eV": 21, "1.25 eV": 19, "1.5 eV": 18, "2 eV": 18, "3 eV": 9.6, "5 eV": 3.9}, "colour_CIELAB": {"L*": 77, "a*": -2, "b*": 3, "C*": 4}, "sunlight_absorbed_by_an_opaque_piece_percent": 48, "daylight_through_a_10_nm_film_percent": 27, "width_of_hyperbolic_range_eV": 0.0, "absorption_of_a_small_sphere_in_water_um2_per_um3": {"400 to 700 nm": 19, "700 to 1350 nm": 6.6}, "mean_interband_ε2_from_800_to_2500_nm": 26}, "structure": {"cell": {"a": 10.244, "b": 5.983, "c": 7.662, "beta": 102.15}, "sites": [["Sr", "8f", 0.1475, 0.1345, 0.143], ["Rh", "8f", 0.1329, 0.3618, 0.5099], ["Ga", "4e", 0, 0.5827, 0.25]], "relaxed_in": "r²SCAN", "starting_structure": "a calculated one from the Open Quantum Materials Database"}, "ground_state": {"method": "r²SCAN", "program": "dft", "energy_above_hull_meV_per_atom": 0, "magnetic_order": "none"}, "notes_on_the_results": {"notes": ["The free electrons' plasma energy is 2.95 eV (3.3 at 33° from a, 2.8 at 45° from c and 2.7 along b). The plasmon is given for light polarised in the direction in which the crystal conducts best. That polarisation's ε₁ first rises through zero at 1.51 eV, but with an ε₂ of 21 that is too damped to count as a plasmon. The lowest zero that is sharp, or has little loss, is the plasmon at 10.18 eV.", "For light polarised in the direction in which the crystal conducts best, the ε₂ of the transitions between bands is already over 1 at 0.3 eV, the lowest energy that is looked at, so no onset is given. A clear window, in which it stays under 1 just above the plasmon, is looked for only where the plasmon lies under 5 eV.", "At 633 nm, by axis, ε is −3.2 + 22i at 21° from c, 3.8 + 14i along b and 4.6 + 19i at 34° from a. Depending on the polarisation, the reflectance runs from 44 to 58%, a contrast of 13 points by the unrounded values.", "The absorption of a small sphere of it in water has no strong, clear peak between 0.5 and 5 eV, but rises to 109 μm² per μm³ by 5 eV. The sphere's plasmon needs ε₁ near −3.5 and a small ε₂.", "From 0.48 eV to 3.63 eV, ε₁ is negative for one polarisation and positive for another, and that is the widest of several such stretches. But to count as hyperbolic it has to be larger in size than ε₂ in both, and no such range is 0.05 eV wide. Within that stretch it comes nearest at 2.72 eV, where ε is −6.3 + 10i at 14° from c and 3.8 + 10i along b."]}, "run_times": {"this_property": ["r²SCAN single point with independent-particle optics (10 atoms, 288 k-points, 105 empty bands, k·p interpolation between the k-points): 18 min on 16 vCPUs (AMD EPYC)."]}}